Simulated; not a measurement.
{"formula": "Sr2IrPt3Ga4", "space_group": "P-4m2", "property": "Bader charges", "method": {"name": "r²SCAN, with Bader's analysis of the density", "program": "our DFT code", "known_error": "In our tests on over 100 crystals, our DFT code's and VASP's mean charges of an element differed by 0.01 e in the median, and by about 0.3 e at most, in perchlorates, where our DFT code's match a calculation with all the electrons."}, "notes": ["Sites are numbered by element in the order of the structure's list, and are given only where an element's atoms differ by 0.05 e or more.", "A Bader charge is not an oxidation state: in a salt it's usually smaller, and in an alloy it also counts how the atoms share the space.", "Our own script averages the atoms' charges, and gives any maximum of the density on a bond between two like atoms of a non-metal or metalloid to those atoms.", "Electrons between the atoms, as in an electride, count as an atom's unless the density has a maximum there.", "The values leave out spin–orbit coupling."], "structure": {"cell": {"a": 4.319, "c": 10.417}, "sites": [["Sr", "2g", 0, 0.5, 0.2449], ["Ir", "1a", 0, 0, 0], ["Pt", "1b", 0.5, 0.5, 0], ["Pt", "2g", 0, 0.5, 0.6304], ["Ga", "1c", 0.5, 0.5, 0.5], ["Ga", "1d", 0, 0, 0.5], ["Ga", "2g", 0, 0.5, 0.8756]], "relaxed_in": "r²SCAN", "starting_structure": "a calculated one from the Alexandria database"}, "values": {"mean_charges_e": {"Sr": 1.43, "Ir": -0.95, "Pt": -1.29, "Ga": 0.49}, "charges_of_unlike_sites_e": {"Pt1": -0.98, "Pt2": -1.44}, "mean_basin_volumes_Å3": {"Sr": 17.5, "Ir": 23.4, "Pt": 25.9, "Ga": 14.6}}, "ground_state": {"method": "r²SCAN", "program": "our DFT code", "energy_above_hull_meV_per_atom": 0, "magnetic_order": "none"}, "run_times": {"this_property": ["Our DFT code, r²SCAN single point with Bader charges (10 atoms, 432 k-points): 43 s on 4 vCPUs (AMD EPYC)."]}}